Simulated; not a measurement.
{"material": "amorphous SiO₂/largely crystalline HfO₂ with an oxide layer of 50% Tl and 50% Y", "family": "dipole layers between amorphous silica and largely crystalline hafnia", "design": {"dopant": "Y", "codopant": "Tl", "share": 50}, "added_cations_1e14_per_cm2": {"Tl": 3.63, "Y": 3.63}, "method": "Learned potentials made this structure. NEP89 quenched the two films, and PET-MAD relaxed them, and then, with every mass set to 25 u, melted the middle of the stack at 5000 K, held it at 3200 K for 4.5 ps, cooled it to 1400 K in 9 ps and then to 100 K, and relaxed it. r²SCAN at 500 eV (PAW, Γ point, dipole correction) then relaxed it for up to 12 steps, towards 0.12 eV/Å. Atoms tagged 0 stayed where the potentials put them, and those tagged 2 moved as one body. The undoped stacks' and crystalline oxides' values were calculated beforehand in the DFT code, with the same PAW files. A threshold shift is the vacuum step of a blank, which is the same stack with a layer of HfO₂, less this stack's.", "check_against_measurements": "This method missed its check: for six elements, differences between mean shifts were 0.32 V off, where 0.25 was allowed and predicting no change gives 0.44. That supports a large change's direction, and not its size. The other quantities are unchecked. No measured shift was compared for Tl. Measured with Y alone, in other stacks: −0.14 V for 0.1 nm of its oxide, and −0.22 V for 0.7 nm (Zheng et al., IEEE Transactions on Electron Devices, 2022).", "limits": "There is no silicon channel, gate metal or fixed charge, and the layer was put at the interface by hand. The potentials have no explicit long-range electrostatics. PET-MAD's energies favour large dipoles more than r²SCAN's do, so it probably exaggerates differences between layers. The slab's free faces can set its gap. The melt's height is fixed by an assumed volume for each oxide, which the added thickness mostly repeats.", "note": "This is one small glass. Its step scatters from glass to glass by 0.6 to 1.2 V, depending on the layer, so only the mean of many is a prediction. A state's shares are as the DFT code divides it among the atoms, and another division would give other shares.", "zero_of_the_shifts": "The blank only adds HfO₂ to HfO₂, which should shift nothing, yet its vacuum step lies 0.26 ± 0.05 V from that of the stack with no layer, for an unknown cause. So the zero of these shifts is unsure by about that much, and those from the blank were mostly more negative than the measured ones.", "threshold_shift_of_all_cells_V": {"mean": -0.823, "standard_error": 0.08, "cells": 124, "mean_from_the_stack_with_no_layer": -0.56}, "r2SCAN": {"vacuum_step_hafnia_less_silica_eV": -0.333, "slab_gap_eV": 3.278, "highest_filled_state_shares": {"O": 0.95, "Si": 0.0, "Hf": 0.05, "Y": 0.0, "Tl": 0.0}, "lowest_empty_state_shares": {"O": 0.32, "Si": 0.02, "Hf": 0.04, "Y": 0.01, "Tl": 0.61}, "threshold_shift_V": -1.595, "largest_force_left_eV_per_angstrom": 0.078, "dopants": {"Tl": {"effective_coordination_number": 3.67, "oxygen_bond_angstrom": 2.663, "share_of_its_oxygens_on_Si": 0.6, "share_of_its_oxygens_on_Hf": 0.47}, "Y": {"effective_coordination_number": 5.23, "oxygen_bond_angstrom": 2.273, "share_of_its_oxygens_on_Si": 0.4, "share_of_its_oxygens_on_Hf": 0.65}}, "Si_O_Si_bridges": 43, "oxygens_on_one_Si": 10, "O_O_bonds": 0}, "structure_from_the_learned_potentials": {"cell_angstrom": [10.5, 10.5, 29.0], "elements": "O O O O Si O O Si Si Si O O Si O O O O Si Si O O O O O Si Si O Si O O O O O Si Si Si O Si Si Si Si O O O O O O Si O O O O O O O O O O Si Si Si O O Si O O Si O O O Si O O O O O Hf O O Hf O O O O Hf O O O O O O O Hf O Hf O Hf O O Hf O O Hf Hf Hf Hf O Hf Hf O O Hf O O Hf O O O O O O Hf Hf O Hf O O O O O Hf Hf Hf O O Hf O Hf O O Hf O O O O Y Y O O O Tl O O Y O Y Tl O Tl Tl", "tags": "1011010000011000100100010110010101111111100011011001010111101110100100012111122221221221111122111222111211122112121221212111211212122222122112221111111111111111", "positions_angstrom": [[0.368, 6.969, 13.11], [8.428, 9.501, 7.391], [1.316, 2.568, 9.518], [0.618, 0.83, 19.888], [6.46, 1.243, 5.914], [6.387, 4.261, 12.118], [7.334, 5.438, 5.631], [0.918, 10.482, 6.428], [5.293, 10.36, 8.159], [8.407, 6.592, 6.09], [3.147, 2.494, 5.997], [8.713, 5.44, 12.448], [6.94, 9.774, 10.513], [2.041, 4.934, 5.967], [6.105, 4.55, 7.881], [6.341, 0.931, 7.507], [5.602, 10.393, 9.773], [0.314, 2.493, 8.241], [7.405, 8.448, 8.086], [2.776, 9.024, 9.645], [0.814, 1.424, 7.151], [8.409, 8.034, 5.259], [5.873, 8.886, 7.698], [2.417, 6.606, 10.426], [0.693, 5.272, 6.835], [5.946, 2.868, 11.322], [7.438, 2.348, 10.884], [3.574, 0.929, 6.042], [9.287, 2.164, 8.634], [5.138, 2.861, 9.899], [3.861, 0.274, 7.518], [2.937, 3.402, 13.473], [2.281, 0.068, 5.53], [1.226, 9.296, 9.212], [1.607, 8.009, 13.628], [10.339, 5.614, 12.33], [6.911, 9.403, 12.043], [0.98, 6.528, 9.672], [8.73, 1.685, 10.145], [7.353, 5.005, 13.284], [3.392, 1.912, 12.97], [7.872, 6.982, 7.582], [10.147, 10.115, 5.48], [5.003, 0.852, 5.244], [4.928, 2.046, 12.32], [0.328, 8.034, 9.718], [0.218, 3.897, 7.5], [1.53, 3.799, 14.183], [2.234, 1.544, 11.817], [9.927, 5.966, 6.064], [1.153, 6.205, 8.063], [4.543, 7.957, 11.388], [7.592, 0.254, 5.254], [3.318, 0.888, 14.198], [3.555, 4.084, 8.008], [8.276, 0.127, 10.079], [2.155, 8.612, 12.198], [5.012, 5.39, 9.94], [1.046, 1.535, 10.744], [6.264, 4.364, 6.249], [3.028, 8.036, 10.938], [0.783, 0.092, 10.051], [0.072, 5.631, 10.695], [4.898, 4.13, 8.921], [9.988, 1.862, 11.218], [6.743, 2.852, 5.799], [3.355, 4.049, 6.382], [0.973, 2.647, 15.21], [0.94, 9.397, 7.632], [4.732, 4.597, 5.694], [8.635, 9.6, 5.781], [7.302, 8.317, 9.728], [4.553, 9.54, 21.94], [3.218, 0.88, 20.096], [0.518, 4.308, 13.008], [6.538, 6.394, 13.504], [0.806, 4.073, 17.003], [7.322, 0.794, 23.7], [2.024, 9.539, 21.734], [0.782, 2.541, 23.322], [7.321, 7.796, 23.712], [5.835, 8.041, 19.756], [7.321, 4.289, 23.706], [4.878, 4.295, 23.749], [7.146, 9.624, 19.579], [4.878, 7.789, 23.751], [4.557, 2.543, 21.935], [8.393, 7.498, 20.061], [8.467, 4.411, 20.098], [3.18, 4.192, 20.051], [0.706, 4.486, 19.26], [8.411, 2.358, 17.968], [6.027, 2.541, 23.329], [9.8, 9.54, 21.943], [4.47, 4.058, 18.244], [5.022, 7.441, 16.341], [7.198, 2.593, 19.572], [4.88, 0.793, 23.751], [7.273, 6.049, 21.751], [6.025, 9.54, 23.332], [0.587, 7.195, 19.333], [3.169, 7.896, 20.015], [1.821, 2.472, 19.614], [0.776, 6.041, 23.325], [4.545, 0.87, 18.562], [4.449, 8.192, 18.177], [3.206, 9.979, 17.729], [3.438, 7.791, 22.22], [6.021, 6.042, 23.332], [9.875, 5.373, 17.155], [1.724, 5.0, 15.263], [8.686, 7.793, 22.234], [4.856, 4.797, 16.321], [7.271, 9.542, 21.747], [9.524, 5.87, 19.09], [4.556, 6.043, 21.932], [10.134, 4.295, 23.753], [2.56, 4.92, 17.6], [2.075, 7.794, 23.698], [0.46, 10.064, 17.396], [9.802, 6.044, 21.939], [2.301, 6.075, 19.404], [6.534, 6.152, 19.8], [8.483, 0.854, 20.14], [3.442, 4.292, 22.217], [5.892, 4.177, 19.75], [6.016, 0.873, 19.95], [2.028, 2.544, 21.734], [4.598, 6.105, 18.758], [2.075, 4.288, 23.691], [3.305, 6.232, 16.054], [3.443, 0.791, 22.217], [8.689, 4.293, 22.232], [10.135, 0.792, 23.752], [9.804, 2.545, 21.939], [0.78, 9.539, 23.324], [2.6, 7.383, 17.52], [8.692, 0.792, 22.229], [2.075, 0.789, 23.688], [5.738, 9.792, 17.99], [9.688, 0.868, 18.448], [2.025, 6.048, 21.738], [10.132, 7.789, 23.756], [7.277, 2.547, 21.745], [7.568, 4.317, 14.702], [1.588, 9.369, 19.401], [6.121, 6.642, 11.178], [3.207, 2.398, 18.037], [2.82, 7.243, 14.369], [1.083, 9.225, 14.57], [5.051, 9.204, 13.895], [7.499, 6.044, 18.054], [5.753, 2.446, 17.913], [1.845, 0.407, 15.918], [8.468, 9.762, 18.12], [6.673, 5.952, 16.029], [9.551, 8.322, 16.459], [0.662, 2.252, 17.808], [7.181, 1.931, 15.82], [9.343, 9.733, 12.728]]}, "structure_after_r2SCAN": {"cell_angstrom": [10.5, 10.5, 29.0], "elements": "O O O O Si O O Si Si Si O O Si O O O O Si Si O O O O O Si Si O Si O O O O O Si Si Si O Si Si Si Si O O O O O O Si O O O O O O O O O O Si Si Si O O Si O O Si O O O Si O O O O O Hf O O Hf O O O O Hf O O O O O O O Hf O Hf O Hf O O Hf O O Hf Hf Hf Hf O Hf Hf O O Hf O O Hf O O O O O O Hf Hf O Hf O O O O O Hf Hf Hf O O Hf O Hf O O Hf O O O O Y Y O O O Tl O O Y O Y Tl O Tl Tl", "tags": "1011010000011000100100010110010101111111100011011001010111101110100100012111122221221221111122111222111211122112121221212111211212122222122112221111111111111111", "positions_angstrom": [[0.22, 6.833, 12.792], [8.428, 9.501, 7.391], [1.297, 2.563, 9.525], [0.322, 0.534, 19.364], [6.46, 1.243, 5.914], [6.287, 4.126, 11.959], [7.334, 5.438, 5.631], [0.918, 10.482, 6.428], [5.293, 10.36, 8.159], [8.407, 6.592, 6.09], [3.147, 2.494, 5.997], [8.668, 5.168, 12.258], [6.96, 9.74, 10.51], [2.041, 4.934, 5.967], [6.105, 4.55, 7.881], [6.341, 0.931, 7.507], [5.617, 10.371, 9.77], [0.314, 2.493, 8.241], [7.405, 8.448, 8.086], [2.791, 8.887, 9.52], [0.814, 1.424, 7.151], [8.409, 8.034, 5.259], [5.873, 8.886, 7.698], [2.323, 6.505, 10.44], [0.693, 5.272, 6.835], [5.902, 2.714, 11.221], [7.411, 2.213, 10.836], [3.574, 0.929, 6.042], [9.287, 2.164, 8.634], [5.119, 2.798, 9.803], [3.861, 0.274, 7.518], [2.941, 3.315, 13.329], [2.281, 0.068, 5.53], [1.236, 9.247, 9.193], [1.397, 7.911, 13.327], [10.251, 5.462, 12.044], [6.914, 9.387, 12.039], [0.916, 6.512, 9.627], [8.73, 1.603, 10.103], [7.318, 4.778, 13.08], [3.39, 1.798, 12.893], [7.872, 6.982, 7.582], [10.147, 10.115, 5.48], [5.003, 0.852, 5.244], [4.911, 1.879, 12.219], [0.301, 8.02, 9.693], [0.218, 3.897, 7.5], [1.407, 3.633, 13.775], [2.22, 1.438, 11.771], [9.927, 5.966, 6.064], [1.153, 6.205, 8.063], [4.494, 7.878, 11.352], [7.592, 0.254, 5.254], [3.292, 0.78, 14.119], [3.555, 4.084, 8.008], [8.3, 0.047, 10.014], [2.048, 8.608, 11.999], [4.961, 5.378, 9.927], [1.034, 1.484, 10.711], [6.264, 4.364, 6.249], [2.992, 7.943, 10.854], [0.831, 0.068, 9.983], [-0.114, 5.556, 10.418], [4.898, 4.13, 8.921], [9.97, 1.76, 11.193], [6.743, 2.852, 5.799], [3.355, 4.049, 6.382], [0.762, 2.446, 14.683], [0.94, 9.397, 7.632], [4.732, 4.597, 5.694], [8.635, 9.6, 5.781], [7.284, 8.28, 9.719], [4.259, 9.209, 21.398], [2.937, 0.577, 19.564], [0.568, 4.136, 12.487], [6.569, 6.209, 13.345], [0.467, 3.802, 16.513], [7.028, 0.462, 23.158], [1.73, 9.207, 21.192], [0.488, 2.209, 22.78], [7.028, 7.465, 23.169], [5.53, 7.718, 19.26], [7.028, 3.958, 23.164], [4.585, 3.963, 23.206], [6.881, 9.272, 19.034], [4.585, 7.457, 23.209], [4.264, 2.211, 21.393], [8.097, 7.22, 19.538], [8.168, 4.071, 19.569], [2.882, 3.839, 19.511], [0.396, 4.119, 18.706], [8.157, 2.068, 17.447], [5.733, 2.21, 22.787], [9.507, 9.208, 21.401], [4.167, 3.711, 17.703], [4.739, 7.147, 15.904], [6.915, 2.274, 19.042], [4.586, 0.462, 23.209], [6.979, 5.718, 21.209], [5.732, 9.209, 22.79], [0.293, 6.855, 18.846], [2.877, 7.555, 19.51], [1.536, 2.136, 19.08], [0.483, 5.71, 22.783], [4.292, 0.537, 18.059], [4.145, 7.883, 17.719], [2.927, 9.639, 17.286], [3.145, 7.459, 21.678], [5.728, 5.71, 22.79], [9.573, 5.134, 16.672], [1.362, 4.854, 14.837], [8.392, 7.461, 21.691], [4.588, 4.496, 15.836], [6.978, 9.211, 21.205], [9.203, 5.573, 18.607], [4.262, 5.711, 21.39], [9.84, 3.963, 23.211], [2.27, 4.561, 17.092], [1.781, 7.462, 23.156], [0.205, 9.726, 16.959], [9.508, 5.713, 21.397], [1.999, 5.737, 18.899], [6.184, 5.814, 19.315], [8.197, 0.514, 19.592], [3.148, 3.96, 21.675], [5.583, 3.831, 19.214], [5.744, 0.541, 19.426], [1.735, 2.212, 21.192], [4.29, 5.764, 18.251], [1.782, 3.956, 23.149], [3.033, 5.939, 15.614], [3.15, 0.46, 21.675], [8.396, 3.962, 21.69], [9.841, 0.461, 23.209], [9.511, 2.213, 21.397], [0.487, 9.207, 22.782], [2.291, 7.046, 17.068], [8.398, 0.461, 21.687], [1.781, 0.457, 23.146], [5.464, 9.456, 17.467], [9.397, 0.54, 17.921], [1.732, 5.716, 21.196], [9.839, 7.458, 23.213], [6.984, 2.215, 21.203], [7.443, 4.029, 14.47], [1.282, 9.028, 18.912], [6.109, 6.615, 11.126], [2.918, 2.019, 17.46], [2.598, 7.092, 14.028], [0.819, 9.107, 14.246], [4.889, 9.1, 13.842], [7.215, 5.738, 17.622], [5.483, 2.115, 17.374], [1.625, 0.323, 15.684], [8.169, 9.458, 17.541], [6.406, 5.694, 15.646], [9.397, 8.001, 15.908], [0.398, 1.887, 17.192], [6.894, 1.653, 15.369], [9.018, 10.327, 13.182]]}, "run_times": ["melt and quench of 2 cells with the learned potential PET-MAD, 64 runs (160 atoms): 2,143 to 5,660 s each on 4 vCPUs (AMD EPYC, Intel Xeon).", "r²SCAN relaxation, 124 runs (160 atoms): 97 to 1,588 s each on 16 vCPUs (AMD EPYC, Intel Xeon).", "HSE06 single point, 4 runs (160 atoms): 531 to 1,010 s each on 16 vCPUs (AMD EPYC, Intel Xeon)."]}